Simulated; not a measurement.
{"formula": "NpO2Br2", "space_group": "I4/mmm", "property": "effective masses", "method": {"name": "r²SCAN+rVV10 without spin–orbit coupling or phonons, as the bare bands' conductivity masses, averaged over each edge's carriers at 300 K", "program": "The DFT code and BoltzTraP2 26.3.1", "known_error": "We have no test on magnets or on f bands, whose masses depend strongly on the functional."}, "notes": ["A carrier's mass is the harmonic mean over directions.", "The distance to the next band is the least at one k-point, among the states within 0.1 eV of the edge.", "The moments are held in their order, which a real crystal may have lost at 300 K. Another order, even of nearly the same energy, can halve or double a heavy mass.", "Values are capped at 50 mₑ. A heavier mass is only rough, and the interpolation's noise can make it far too light.", "In reality an actinide's 5f bands are much changed by spin–orbit coupling and by correlation, which are left out, so the figures for any edge that is made of them are only a rough guide.", "The remaining notes are on the crystal's structure and ground state.", "A partly filled 5f shell has several states in r²SCAN, and a calculation can end in one that is up to 0.1 eV per atom above the lowest, with another gap and another ranking of the magnetic orders.", "The ground state's moments on neptunium are the spins alone, without the orbital moments that spin–orbit coupling brings. The real moments on neptunium, and their order, may be quite different, or they may vanish.", "r²SCAN puts the filled 5f levels of neptunium too high and the empty ones too low, so the real gap may be much wider than r²SCAN's, as it was by 1.5 to 2 eV in our tests of three dioxides.", "With spin–orbit coupling a gap in r²SCAN+rVV10 is usually too narrow, so it needn't be nearer the real one than the gap without.", "r²SCAN+rVV10 can choose the wrong magnetic order, or give one to a crystal that really has none."], "caution": "Some of these results are doubtful; see the notes after them.", "values": {"electron_mass_mₑ": 2.3, "electron_masses_by_direction_mₑ": {"in the ab plane": 1.5, "along c": "over 50"}, "electron_density_of_states_mass_mₑ": 7.5, "effective_density_of_conduction_states_at_300_K_per_cm3": 5.1e+20, "distance_to_the_next_conduction_band_of_its_spin_eV": 0.0, "hole_mass_mₑ": 1.6, "hole_masses_by_direction_mₑ": {"in the ab plane": 1.5, "along c": 1.7}, "hole_density_of_states_mass_mₑ": 3.1, "effective_density_of_valence_states_at_300_K_per_cm3": 1.4e+20, "distance_to_the_next_valence_band_of_its_spin_eV": 0.0}, "structure": {"cell": {"a": 4.066, "c": 15.565}, "sites": [["Np", "2a", 0, 0, 0], ["O", "4c", 0, 0.5, 0], ["Br", "4e", 0, 0, 0.1691]], "relaxed_in": "r²SCAN+rVV10", "starting_structure": "a guess, made by putting other elements into another crystal's structure, and relaxing or resizing it with learned potentials"}, "ground_state": {"method": "r²SCAN+rVV10", "program": "dft", "energy_above_hull_meV_per_atom": 126, "magnetic_order": "antiferromagnetic"}, "notes_on_the_results": {"notes": ["Spin–orbit coupling, which is left out, takes much of r²SCAN+rVV10's gap, so the real masses may be far from these, and even several times lighter.", "Electrons: 1.54 mₑ in the ab plane and 73 along c, with a harmonic mean of 2.29. Their density-of-states mass, with all bands and valleys, is 7.49 mₑ. Two bands of one spin meet at the edge, to within 5 meV.", "Two bands of one spin meet at the valence top, to within 5 meV.", "HSE06 puts a band edge in another valley, so the masses may differ from these.", "The magnetic cell is twice as large as the crystal's primitive cell. That folds the bands, so the next band can be the same one, brought from another wavevector."]}, "run_times": {"this_property": ["r²SCAN+rVV10 single point with band energies, 6 runs (10 atoms, 200 k-points, spin-polarised): from 17 s (bands at 45 k-points) to 74 s (bands at 254 k-points) on 16 vCPUs, summing to 3.9 min.", "BoltzTraP2, band interpolation and Boltzmann transport (10 atoms, 22 bands, 567 irreducible k-points): 22 s on 4 vCPUs (Intel Xeon).", "Together these used 64 vCPU-minutes."]}}